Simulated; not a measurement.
{"formula": "InSb", "space_group": "F-43m", "property": "relaxed structure and ground state", "method": {"name": "revPBE", "program": "dft", "in_general": "The crystal is relaxed with density functional theory in a plane-wave PAW code, using revPBE, a GGA functional, with spin. DFT starts from a learned potential's guess (PET-MAD or PET-OMat) where that lies near the starting structure, and from the starting structure too where the guess goes far. A few collinear magnetic orders are tried wherever a moment survives, and the relaxation keeps the starting symmetry unless such an order lowers it. All this is at 0 K, for perfectly ordered crystals, without zero-point energy, spin–orbit coupling, a Hubbard U or long-range dispersion forces."}, "values": {"volume_Å3_per_atom": 37.49, "density_g_per_cm3": 5.24, "formation_energy_eV_per_atom": -0.149, "band_gap_eV": 0.0, "magnetic_order": "none"}, "structure": {"cell": {"a": 6.694}, "sites": [["In", "4a", 0, 0, 0], ["Sb", "4c", 0.25, 0.25, 0.25]], "relaxed_in": "revPBE", "starting_structure": "a measured one from the Crystallography Open Database", "before_relaxation": {"space_group": "F-43m", "cell": {"a": 6.487}, "sites": [["In", "4a", 0, 0, 0], ["Sb", "4c", 0.25, 0.25, 0.25]]}}, "measured": ["Measured at an unlisted temperature: a = 6.478 Å (Wyckoff, Crystal Structures, volume 1, 1963; COD 9008853). The relaxed volume is 10.3% larger.", "The calculation began from the structure of COD 1538815 (Kolm et al., Physical Review 108, 965, 1957)."], "notes_on_the_results": {"notes": ["Relaxed InSb: space group F-43m, 2 atoms in the primitive cell, 37.49 Å³ per atom, 5.24 g/cm³", "Neighbours: In has 4 Sb at 2.90 Å [tetrahedron]. Sb has 4 In at 2.90 Å [tetrahedron].", "Formation energy: −0.149 eV per atom, from tetragonal In (space group I4/mmm) and rhombohedral Sb (space group R-3m).", "Magnetism: no moments survive from a start with parallel spins.", "Band gap (revPBE): none, or under 0.05 eV, as the valence and conduction bands touch or nearly do. The density of states at the Fermi level, averaged over about 0.1 eV, is under 0.02 per eV per atom."]}, "run_times": {"this_calculation": ["revPBE single point, 3 runs (2 atoms): from 1 s (9×9×9 k-mesh, light settings) to 2 s (9×9×9 k-mesh, spin-polarised, light settings) on 4 vCPUs (Intel Xeon), summing to 5 s.", "revPBE relaxation, 3 runs (2 atoms): from 5 s (11×11×11 k-mesh, 2 steps) to 13 s (11×11×11 k-mesh, 5 steps) on 4 vCPUs (Intel Xeon), summing to 24 s.", "revPBE single point with band energies, 3 runs (2 atoms, 9×9×9 k-mesh): from 2 s (bands at 2 k-points) to 7 s (bands at 332 k-points) on 4 vCPUs (Intel Xeon), summing to 12 s.", "Together these used 2.7 vCPU-minutes."]}}